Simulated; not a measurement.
{"material": "amorphous Ga₀.₉Hf₀.₁O₁.₁₃N₀.₂₈ on In₂AsP", "family": "amorphous insulators on silicon, germanium and other cubic channels", "design": {"channel": "In2AsP", "host": "Ga", "guest": "Hf", "share": 0.1, "nitrogen": 0.2}, "what": "one periodic stack of amorphous Ga₀.₉Hf₀.₁O₁.₁₃N₀.₂₈ and In₂AsP(001), with two interfaces", "formula": "Ga67Hf7In48As20N23O92P20", "method": "A stack is periodic, with two abrupt interfaces on In₂AsP(001), and has no native oxide, interlayer, hydrogen or fixed charge. Both of the channel's faces end in In. The insulator has just enough extra anions to take the electrons of the faces' cut bonds. The channel is an unstrained, ordered cell of eight atoms, and not a random alloy. The insulator was melted and quenched between the faces by the learned potential PET-MAD, with every mass set to 25 u, under restraints that keep the channel whole, its back bonds free of anions, the anions apart and the film unpolarised. Then r²SCAN relaxed it for up to about eight steps at one k-point, with the channel's inner planes held, and lined up the two sides by the potentials at their atoms. The insulator's edges are medians over 6 cells of the glass alone, which PET-MAD quenched and r²SCAN relaxed. They are from PBE0 with 1/ε∞ of exact exchange, in one snapshot of PET-MAD's zero-point and 300 K vibrations. The channel's edges are HSE06's at r²SCAN's lattice, with the valence edge raised as spin–orbit coupling raises r²SCAN's. The code is our DFT code, but for the channel's lattice and spin–orbit shift and the glass's ε∞, which are VASP's.", "check_against_measurements": {"summary": "This method failed its check, against internal photoemission from one group on 12 channels and photoemission from seven groups on silicon. Between channels, a change in the insulator's conduction edge over the channel's valence edge was 0.68 eV off (root mean square), where 0.5 was allowed and predicting no change gives 0.70. A change of insulator was 0.69 eV off for electrons, against 0.64, and 0.87 for holes, against 0.92. Without silica, both were about twice as far off as predicting no change. Against internal photoemission, the conduction edges of insulators other than silica lay 0.5 eV too low on silicon, on average, and 0.5 eV too high on germanium. Barriers for holes were 0.7 eV too high on average, and Al₂O₃'s and HfO₂'s on silicon 0.9 to 2.3 eV too high. Nine of the alloy channels weren't compared, SiGe among them. The channel's gap, which the barrier for electrons subtracts, is unchecked, as are the density, the permittivity and the bonds.", "properties": {}}, "caveats": ["The potential feels no long-range field, and it sets where the ions near the interface end up, and so the interface's dipole. Melting eight pairs again in r²SCAN moved their mean barriers by up to 0.7 eV, and the standard errors leave that out.", "A stack has a gap if r²SCAN gives it over 0.3 eV at its one k-point. The others are averaged in, and the mean is unsound if they are the majority.", "By our own rule, a cell is partly crystallised if its cations' strongest Bragg peak is over half a perfect crystal's. Glassy ones have 0.15 to 0.4 of it, and some lie between.", "The hybrid's gaps of these glasses can miss those of real films by about 2 eV either way. Silica's is 9.9 eV against a measured 8.9 (Afanas'ev and Stesmans, 2000)."], "this_stack": {"electron_barrier_ev": 1.277, "hole_barrier_ev": 1.901, "r2scan_gap_at_one_k_point_ev": 1.315}, "mean_of_all_stacks": {"electron_barrier_ev": 1.243, "hole_barrier_ev": 1.94, "percent_with_a_gap": 100.0}, "partly_crystallised": false, "strongest_bragg_peak_of_the_cations": 0.203, "mean_atom_of_the_channel_faces": {"bonds_to_insulator_anions": 2.0, "bonds_to_insulator_cations": 0.562, "bonds_along_the_face": 0.0, "share_with_under_four_bonds": 0.062}, "largest_force_left_ev_angstrom": 0.078, "quench_ps": 14.4, "structure_from_learned_potential": {"lattice_angstrom": [[12.012, 0.0, 0.0], [0.0, 12.012, 0.0], [0.0, 0.0, 34.326]], "sites_fractional": [["In", 0.9857, 0.9837, 0.4478], ["In", 0.2262, 0.2274, 0.449], ["In", 0.0065, 0.5068, 0.4317], ["In", 0.2997, 0.7983, 0.4182], ["In", 0.517, 0.0419, 0.4363], ["In", 0.7548, 0.2424, 0.4253], ["In", 0.5379, 0.5221, 0.4383], ["In", 0.7716, 0.7575, 0.4506], ["P", 0.1375, 0.3755, 0.3964], ["As", 0.3687, 0.1434, 0.3938], ["P", 0.1231, 0.8827, 0.3935], ["As", 0.4002, 0.6308, 0.3897], ["P", 0.6322, 0.3842, 0.3908], ["As", 0.8957, 0.1143, 0.3928], ["P", 0.6354, 0.8832, 0.402], ["As", 0.8733, 0.6376, 0.3943], ["In", 0.0139, 0.257, 0.3503], ["In", 0.2491, 0.0069, 0.3499], ["In", 0.0094, 0.7535, 0.3496], ["In", 0.2509, 0.5039, 0.3507], ["In", 0.5063, 0.2558, 0.3494], ["In", 0.7487, 0.9998, 0.3513], ["In", 0.5223, 0.7674, 0.3494], ["In", 0.7532, 0.5081, 0.3485], ["P", 0.125, 0.125, 0.3062], ["As", 0.375, 0.375, 0.3062], ["P", 0.125, 0.625, 0.3062], ["As", 0.375, 0.875, 0.3062], ["P", 0.625, 0.125, 0.3062], ["As", 0.875, 0.375, 0.3062], ["P", 0.625, 0.625, 0.3062], ["As", 0.875, 0.875, 0.3062], ["In", 0.004, 0.0, 0.2624], ["In", 0.246, 0.25, 0.2624], ["In", 0.004, 0.5, 0.2624], ["In", 0.246, 0.75, 0.2624], ["In", 0.504, 0.0, 0.2624], ["In", 0.746, 0.25, 0.2624], ["In", 0.504, 0.5, 0.2624], ["In", 0.746, 0.75, 0.2624], ["P", 0.125, 0.375, 0.2187], ["As", 0.375, 0.125, 0.2187], ["P", 0.125, 0.875, 0.2187], ["As", 0.375, 0.625, 0.2187], ["P", 0.625, 0.375, 0.2187], ["As", 0.875, 0.125, 0.2187], ["P", 0.625, 0.875, 0.2187], ["As", 0.875, 0.625, 0.2187], ["In", 0.004, 0.25, 0.175], ["In", 0.246, 0.0, 0.175], ["In", 0.004, 0.75, 0.175], ["In", 0.246, 0.5, 0.175], ["In", 0.504, 0.25, 0.175], ["In", 0.746, 0.0, 0.175], ["In", 0.504, 0.75, 0.175], ["In", 0.746, 0.5, 0.175], ["P", 0.125, 0.125, 0.1312], ["As", 0.375, 0.375, 0.1312], ["P", 0.125, 0.625, 0.1312], ["As", 0.375, 0.875, 0.1312], ["P", 0.625, 0.125, 0.1312], ["As", 0.875, 0.375, 0.1312], ["P", 0.625, 0.625, 0.1312], ["As", 0.875, 0.875, 0.1312], ["In", 0.0075, 0.0003, 0.0858], ["In", 0.2475, 0.2469, 0.088], ["In", 0.9949, 0.5098, 0.0862], ["In", 0.2408, 0.7552, 0.0844], ["In", 0.5038, 0.0005, 0.0893], ["In", 0.7485, 0.2496, 0.0867], ["In", 0.5036, 0.5065, 0.085], ["In", 0.7479, 0.7417, 0.0858], ["P", 0.1255, 0.3809, 0.0473], ["As", 0.3778, 0.1207, 0.0447], ["P", 0.1204, 0.8782, 0.0384], ["As", 0.3736, 0.6329, 0.0391], ["P", 0.6385, 0.3853, 0.042], ["As", 0.8779, 0.1264, 0.0424], ["P", 0.611, 0.8645, 0.0469], ["As", 0.8752, 0.6298, 0.0352], ["In", 0.0136, 0.2641, 0.0015], ["In", 0.268, 0.9822, 0.9973], ["In", 0.9824, 0.7754, 0.985], ["In", 0.2378, 0.5008, 0.0008], ["In", 0.4878, 0.2777, 0.0091], ["In", 0.7421, 0.9799, 0.008], ["In", 0.4909, 0.7676, 0.9924], ["In", 0.7758, 0.4767, 0.9896], ["O", 0.8662, 0.4064, 0.6095], ["O", 0.8149, 0.3081, 0.4798], ["Ga", 0.0735, 0.1461, 0.5102], ["Ga", 0.6713, 0.2688, 0.5025], ["O", 0.8626, 0.8777, 0.7713], ["O", 0.1526, 0.8357, 0.8248], ["N", 0.9786, 0.506, 0.4909], ["O", 0.1752, 0.6356, 0.7229], ["Ga", 0.7468, 0.7758, 0.782], ["O", 0.1173, 0.6791, 0.9711], ["Ga", 0.569, 0.3301, 0.6613], ["Ga", 0.2503, 0.9631, 0.4862], ["O", 0.828, 0.4066, 0.7778], ["Ga", 0.7527, 0.7907, 0.9393], ["Ga", 0.3448, 0.591, 0.5073], ["Ga", 0.7734, 0.1488, 0.8631], ["N", 0.3778, 0.4937, 0.4679], ["O", 0.0486, 0.4869, 0.7986], ["N", 0.3364, 0.3038, 0.9023], ["O", 0.8879, 0.1089, 0.5933], ["O", 0.482, 0.73, 0.8145], ["O", 0.6956, 0.407, 0.6789], ["O", 0.1187, 0.1971, 0.7113], ["Ga", 0.6028, 0.1798, 0.5863], ["O", 0.4325, 0.455, 0.8284], ["O", 0.6983, 0.8725, 0.8965], ["O", 0.8517, 0.6055, 0.6337], ["O", 0.5764, 0.4106, 0.7563], ["Ga", 0.9173, 0.6711, 0.8807], ["Ga", 0.9084, 0.2642, 0.9282], ["Ga", 0.8693, 0.7465, 0.654], ["Hf", 0.3927, 0.1126, 0.6346], ["O", 0.5143, 0.0135, 0.7804], ["Ga", 0.6656, 0.0674, 0.7698], ["O", 0.3026, 0.2231, 0.6569], ["N", 0.3532, 0.8286, 0.75], ["Ga", 0.5704, 0.9695, 0.9081], ["N", 0.2843, 0.0004, 0.6111], ["O", 0.8438, 0.8627, 0.6197], ["O", 0.1823, 0.147, 0.5499], ["Ga", 0.0316, 0.4962, 0.8518], ["O", 0.2375, 0.8461, 0.6766], ["N", 0.0662, 0.2439, 0.9403], ["Ga", 0.232, 0.8843, 0.7806], ["O", 0.8951, 0.7999, 0.8484], ["O", 0.3882, 0.2651, 0.7437], ["Ga", 0.895, 0.0067, 0.9365], ["Ga", 0.6783, 0.8579, 0.7046], ["O", 0.0238, 0.7472, 0.7656], ["Ga", 0.7873, 0.9209, 0.8528], ["O", 0.6753, 0.4321, 0.8375], ["Ga", 0.0629, 0.5881, 0.5259], ["O", 0.2308, 0.8988, 0.5335], ["Ga", 0.7891, 0.5196, 0.8127], ["Ga", 0.9499, 0.3556, 0.5006], ["O", 0.7078, 0.477, 0.9317], ["O", 0.7939, 0.1766, 0.667], ["Hf", 0.9521, 0.1716, 0.6856], ["Ga", 0.6619, 0.1477, 0.9408], ["Ga", 0.5269, 0.9018, 0.6367], ["N", 0.0838, 0.5142, 0.5782], ["O", 0.8716, 0.6961, 0.9301], ["Hf", 0.9657, 0.8878, 0.7209], ["O", 0.0218, 0.9924, 0.817], ["N", 0.704, 0.1887, 0.5465], ["O", 0.8969, 0.2899, 0.7233], ["O", 0.6727, 0.8473, 0.8231], ["O", 0.3762, 0.5645, 0.6014], ["Ga", 0.9789, 0.5201, 0.6198], ["Ga", 0.3996, 0.5957, 0.8076], ["O", 0.9343, 0.0853, 0.5063], ["N", 0.0398, 0.9313, 0.5718], ["O", 0.6217, 0.3349, 0.6098], ["Ga", 0.9206, 0.0953, 0.7941], ["O", 0.7791, 0.6332, 0.78], ["O", 0.6421, 0.1064, 0.8887], ["N", 0.7741, 0.0666, 0.8134], ["O", 0.0109, 0.7725, 0.6766], ["Hf", 0.3829, 0.1388, 0.7844], ["O", 0.4637, 0.5525, 0.9306], ["O", 0.4834, 0.6255, 0.5312], ["O", 0.2714, 0.2443, 0.8161], ["O", 0.6319, 0.1626, 0.4602], ["O", 0.2747, 0.7302, 0.898], ["Ga", 0.1975, 0.7074, 0.852], ["Ga", 0.9166, 0.2593, 0.6017], ["O", 0.2581, 0.4025, 0.7137], ["N", 0.5824, 0.3969, 0.4975], ["O", 0.0402, 0.0058, 0.9501], ["Ga", 0.9879, 0.841, 0.8074], ["O", 0.9494, 0.0608, 0.7395], ["O", 0.6793, 0.0088, 0.7155], ["O", 0.6693, 0.2081, 0.7506], ["N", 0.1897, 0.7354, 0.6094], ["Ga", 0.4246, 0.4173, 0.7338], ["N", 0.8746, 0.5273, 0.8597], ["O", 0.4578, 0.4215, 0.6796], ["Ga", 0.4288, 0.5502, 0.652], ["Ga", 0.5615, 0.3774, 0.8083], ["N", 0.0321, 0.2178, 0.7898], ["O", 0.53, 0.2239, 0.9519], ["O", 0.0171, 0.4811, 0.7285], ["O", 0.1272, 0.1335, 0.8704], ["O", 0.6338, 0.7897, 0.5766], ["Ga", 0.6171, 0.5412, 0.5168], ["O", 0.4871, 0.2435, 0.8201], ["Ga", 0.3226, 0.9382, 0.7081], ["O", 0.8166, 0.1442, 0.9514], ["O", 0.6597, 0.6211, 0.4715], ["O", 0.8928, 0.363, 0.971], ["N", 0.0761, 0.6323, 0.8769], ["Ga", 0.0625, 0.6015, 0.7622], ["N", 0.624, 0.0257, 0.6171], ["Ga", 0.292, 0.8497, 0.6244], ["Ga", 0.1222, 0.2449, 0.8338], ["N", 0.8444, 0.8875, 0.9693], ["O", 0.404, 0.5637, 0.7538], ["N", 0.8274, 0.2825, 0.883], ["O", 0.4353, 0.8005, 0.6117], ["O", 0.429, 0.0349, 0.906], ["Ga", 0.131, 0.7925, 0.5614], ["O", 0.6494, 0.6425, 0.8751], ["Ga", 0.954, 0.9751, 0.6159], ["O", 0.2975, 0.0764, 0.7342], ["O", 0.8665, 0.0267, 0.8834], ["N", 0.3599, 0.2263, 0.4925], ["Ga", 0.3413, 0.8777, 0.91], ["O", 0.3695, 0.3805, 0.9856], ["Ga", 0.393, 0.168, 0.9273], ["N", 0.9034, 0.8504, 0.4751], ["O", 0.4859, 0.8443, 0.8897], ["Ga", 0.9283, 0.8682, 0.5292], ["Ga", 0.1453, 0.489, 0.6996], ["Ga", 0.67, 0.0924, 0.6685], ["Ga", 0.604, 0.5906, 0.922], ["Ga", 0.1088, 0.0989, 0.7517], ["O", 0.2667, 0.1148, 0.9558], ["O", 0.2722, 0.0158, 0.8084], ["N", 0.145, 0.063, 0.4684], ["N", 0.2176, 0.6407, 0.531], ["Ga", 0.7689, 0.4256, 0.8838], ["O", 0.5761, 0.5798, 0.6344], ["O", 0.4344, 0.9786, 0.6727], ["Ga", 0.1796, 0.0082, 0.5728], ["Ga", 0.3702, 0.3195, 0.8489], ["O", 0.3689, 0.9138, 0.4579], ["Ga", 0.4957, 0.8497, 0.7773], ["Hf", 0.713, 0.4819, 0.6188], ["O", 0.4427, 0.1818, 0.5816], ["Hf", 0.7364, 0.3432, 0.7328], ["O", 0.1244, 0.9408, 0.746], ["O", 0.6274, 0.8124, 0.6589], ["N", 0.2206, 0.487, 0.9382], ["Ga", 0.137, 0.0969, 0.9249], ["Ga", 0.2307, 0.5949, 0.5864], ["O", 0.6287, 0.7108, 0.958], ["O", 0.541, 0.1832, 0.6659], ["Ga", 0.4311, 0.3624, 0.4902], ["O", 0.0174, 0.2535, 0.6407], ["Ga", 0.1594, 0.9946, 0.8483], ["Ga", 0.3264, 0.6778, 0.7286], ["Ga", 0.8224, 0.0913, 0.543], ["O", 0.6198, 0.8018, 0.7497], ["Ga", 0.58, 0.764, 0.8576], ["Ga", 0.168, 0.349, 0.9175], ["O", 0.9729, 0.0008, 0.6692], ["Ga", 0.1218, 0.3665, 0.5663], ["O", 0.9898, 0.294, 0.5526], ["O", 0.2113, 0.9535, 0.8965], ["O", 0.7957, 0.939, 0.5472], ["O", 0.1122, 0.3705, 0.8659], ["Ga", 0.7162, 0.9062, 0.5922], ["Ga", 0.3243, 0.2236, 0.5459], ["Ga", 0.2653, 0.2463, 0.7069], ["O", 0.2548, 0.6348, 0.8106], ["O", 0.67, 0.5521, 0.5673], ["O", 0.0016, 0.7275, 0.541], ["O", 0.2673, 0.3564, 0.5631], ["O", 0.6244, 0.0071, 0.9604], ["Ga", 0.1485, 0.7128, 0.6645], ["O", 0.0786, 0.2801, 0.4835], ["O", 0.3688, 0.8684, 0.9648], ["Ga", 0.3764, 0.434, 0.9345], ["O", 0.8218, 0.8045, 0.7015], ["Ga", 0.9779, 0.3633, 0.7645], ["Ga", 0.1679, 0.6324, 0.9245], ["O", 0.3452, 0.6505, 0.677], ["O", 0.098, 0.5551, 0.6547], ["Hf", 0.5294, 0.6723, 0.5861]]}, "structure_after_r2scan": {"lattice_angstrom": [[12.012, 0.0, 0.0], [0.0, 12.012, 0.0], [0.0, 0.0, 34.326]], "sites_fractional": [["In", 0.9804, 0.9717, 0.4491], ["In", 0.2206, 0.2152, 0.4507], ["In", 0.0019, 0.4968, 0.4334], ["In", 0.2939, 0.7921, 0.419], ["In", 0.5123, 0.0304, 0.4372], ["In", 0.7485, 0.2355, 0.4268], ["In", 0.53, 0.5143, 0.4397], ["In", 0.7675, 0.7436, 0.4523], ["P", 0.1347, 0.3673, 0.3979], ["As", 0.3667, 0.137, 0.395], ["P", 0.1194, 0.8784, 0.3933], ["As", 0.3954, 0.626, 0.3907], ["P", 0.6285, 0.3794, 0.392], ["As", 0.8924, 0.1093, 0.3945], ["P", 0.6339, 0.8761, 0.4028], ["As", 0.8721, 0.6303, 0.3952], ["In", 0.0092, 0.2524, 0.3511], ["In", 0.247, 0.0044, 0.3501], ["In", 0.0058, 0.749, 0.3498], ["In", 0.2463, 0.499, 0.3514], ["In", 0.5027, 0.2516, 0.3499], ["In", 0.7461, 0.997, 0.3521], ["In", 0.5191, 0.7637, 0.3502], ["In", 0.7495, 0.5037, 0.3492], ["P", 0.125, 0.125, 0.3062], ["As", 0.375, 0.375, 0.3062], ["P", 0.125, 0.625, 0.3062], ["As", 0.375, 0.875, 0.3062], ["P", 0.625, 0.125, 0.3062], ["As", 0.875, 0.375, 0.3062], ["P", 0.625, 0.625, 0.3062], ["As", 0.875, 0.875, 0.3062], ["In", 0.004, 0.0, 0.2624], ["In", 0.246, 0.25, 0.2624], ["In", 0.004, 0.5, 0.2624], ["In", 0.246, 0.75, 0.2624], ["In", 0.504, 0.0, 0.2624], ["In", 0.746, 0.25, 0.2624], ["In", 0.504, 0.5, 0.2624], ["In", 0.746, 0.75, 0.2624], ["P", 0.125, 0.375, 0.2187], ["As", 0.375, 0.125, 0.2187], ["P", 0.125, 0.875, 0.2187], ["As", 0.375, 0.625, 0.2187], ["P", 0.625, 0.375, 0.2187], ["As", 0.875, 0.125, 0.2187], ["P", 0.625, 0.875, 0.2187], ["As", 0.875, 0.625, 0.2187], ["In", 0.004, 0.25, 0.175], ["In", 0.246, 0.0, 0.175], ["In", 0.004, 0.75, 0.175], ["In", 0.246, 0.5, 0.175], ["In", 0.504, 0.25, 0.175], ["In", 0.746, 0.0, 0.175], ["In", 0.504, 0.75, 0.175], ["In", 0.746, 0.5, 0.175], ["P", 0.125, 0.125, 0.1312], ["As", 0.375, 0.375, 0.1312], ["P", 0.125, 0.625, 0.1312], ["As", 0.375, 0.875, 0.1312], ["P", 0.625, 0.125, 0.1312], ["As", 0.875, 0.375, 0.1312], ["P", 0.625, 0.625, 0.1312], ["As", 0.875, 0.875, 0.1312], ["In", 0.0047, 0.0015, 0.0865], ["In", 0.247, 0.2463, 0.0881], ["In", 0.9929, 0.5104, 0.0864], ["In", 0.2395, 0.7544, 0.0849], ["In", 0.5024, 0.0018, 0.0896], ["In", 0.7463, 0.2505, 0.0867], ["In", 0.5017, 0.5063, 0.0853], ["In", 0.748, 0.7405, 0.0857], ["P", 0.1177, 0.3745, 0.0483], ["As", 0.3753, 0.1192, 0.0444], ["P", 0.1158, 0.8764, 0.0397], ["As", 0.3653, 0.6265, 0.0397], ["P", 0.634, 0.3848, 0.042], ["As", 0.8697, 0.1205, 0.0427], ["P", 0.6034, 0.8585, 0.0483], ["As", 0.8732, 0.6279, 0.0353], ["In", 0.0034, 0.2579, 0.0027], ["In", 0.2648, 0.9772, 0.9993], ["In", 0.9787, 0.7803, 0.9864], ["In", 0.2273, 0.4941, 0.0016], ["In", 0.4825, 0.2776, 0.0086], ["In", 0.7307, 0.9752, 0.0083], ["In", 0.4816, 0.7619, 0.9946], ["In", 0.7703, 0.4762, 0.9896], ["O", 0.8551, 0.3848, 0.6109], ["O", 0.809, 0.2896, 0.4824], ["Ga", 0.0671, 0.1312, 0.5116], ["Ga", 0.6651, 0.2504, 0.5047], ["O", 0.8454, 0.8586, 0.7732], ["O", 0.1366, 0.8205, 0.8263], ["N", 0.969, 0.4897, 0.4925], ["O", 0.1621, 0.6153, 0.7251], ["Ga", 0.7296, 0.7577, 0.7846], ["O", 0.1046, 0.6719, 0.9723], ["Ga", 0.5565, 0.3079, 0.6624], ["Ga", 0.2447, 0.9512, 0.4874], ["O", 0.811, 0.3878, 0.78], ["Ga", 0.7386, 0.776, 0.9413], ["Ga", 0.3362, 0.5694, 0.5094], ["Ga", 0.7542, 0.1335, 0.8645], ["N", 0.3728, 0.4763, 0.4689], ["O", 0.0294, 0.471, 0.8009], ["N", 0.3162, 0.2896, 0.9036], ["O", 0.8798, 0.0877, 0.5945], ["O", 0.4628, 0.7113, 0.8167], ["O", 0.6824, 0.3845, 0.6806], ["O", 0.1048, 0.1751, 0.7146], ["Ga", 0.5932, 0.1559, 0.588], ["O", 0.413, 0.4368, 0.8297], ["O", 0.6817, 0.8589, 0.8992], ["O", 0.8392, 0.5843, 0.6358], ["O", 0.5605, 0.3912, 0.7583], ["Ga", 0.8973, 0.6548, 0.8824], ["Ga", 0.8902, 0.2499, 0.9306], ["Ga", 0.8552, 0.7259, 0.656], ["Hf", 0.3802, 0.0908, 0.6363], ["O", 0.498, 0.9935, 0.783], ["Ga", 0.6479, 0.0472, 0.7712], ["O", 0.2881, 0.1989, 0.6588], ["N", 0.3379, 0.8095, 0.7516], ["Ga", 0.5526, 0.9552, 0.9099], ["N", 0.274, 0.9772, 0.6125], ["O", 0.8335, 0.8426, 0.6216], ["O", 0.176, 0.1274, 0.5513], ["Ga", 0.013, 0.4801, 0.854], ["O", 0.2269, 0.8244, 0.6784], ["N", 0.0488, 0.2275, 0.9419], ["Ga", 0.2154, 0.8679, 0.7813], ["O", 0.8778, 0.7847, 0.8502], ["O", 0.3733, 0.2465, 0.7461], ["Ga", 0.8776, 0.993, 0.9373], ["Ga", 0.6623, 0.8354, 0.7068], ["O", 0.0093, 0.7293, 0.7674], ["Ga", 0.7685, 0.9046, 0.855], ["O", 0.6564, 0.4152, 0.8395], ["Ga", 0.0539, 0.5689, 0.528], ["O", 0.2196, 0.8805, 0.5334], ["Ga", 0.7718, 0.5012, 0.8146], ["Ga", 0.9434, 0.3389, 0.5022], ["O", 0.6902, 0.4635, 0.9338], ["O", 0.7812, 0.1525, 0.6677], ["Hf", 0.9372, 0.1525, 0.6873], ["Ga", 0.6439, 0.1354, 0.9412], ["Ga", 0.5176, 0.8787, 0.6367], ["N", 0.0737, 0.494, 0.5802], ["O", 0.8533, 0.6786, 0.9319], ["Hf", 0.9503, 0.8683, 0.7228], ["O", 0.0041, 0.9763, 0.8179], ["N", 0.694, 0.1647, 0.5478], ["O", 0.8802, 0.2711, 0.7248], ["O", 0.6547, 0.8295, 0.8253], ["O", 0.3665, 0.5434, 0.6029], ["Ga", 0.9667, 0.4993, 0.6213], ["Ga", 0.3802, 0.5769, 0.8091], ["O", 0.9288, 0.0682, 0.508], ["N", 0.0314, 0.9104, 0.5738], ["O", 0.611, 0.3118, 0.6112], ["Ga", 0.8983, 0.0773, 0.7963], ["O", 0.7615, 0.6152, 0.7821], ["O", 0.6233, 0.0907, 0.8898], ["N", 0.7537, 0.0481, 0.8157], ["O", 0.997, 0.7532, 0.6786], ["Hf", 0.3674, 0.1188, 0.7859], ["O", 0.4447, 0.5401, 0.9261], ["O", 0.4752, 0.6058, 0.5325], ["O", 0.2516, 0.226, 0.8173], ["O", 0.6261, 0.1516, 0.4606], ["O", 0.2556, 0.7165, 0.8994], ["Ga", 0.1786, 0.6912, 0.8534], ["Ga", 0.9067, 0.2382, 0.6031], ["O", 0.2448, 0.3804, 0.7143], ["N", 0.5776, 0.3788, 0.4998], ["O", 0.0232, 0.9862, 0.9506], ["Ga", 0.9707, 0.8239, 0.8091], ["O", 0.9282, 0.0423, 0.7416], ["O", 0.6626, 0.9867, 0.7173], ["O", 0.6552, 0.1874, 0.7519], ["N", 0.1783, 0.7145, 0.6111], ["Ga", 0.4081, 0.3977, 0.7349], ["N", 0.8562, 0.51, 0.8618], ["O", 0.4461, 0.3997, 0.6811], ["Ga", 0.4185, 0.5292, 0.6536], ["Ga", 0.5429, 0.3594, 0.8103], ["N", 0.0106, 0.2003, 0.7922], ["O", 0.5142, 0.2147, 0.952], ["O", 0.0057, 0.4605, 0.7308], ["O", 0.1075, 0.1157, 0.8719], ["O", 0.6237, 0.7688, 0.5789], ["Ga", 0.611, 0.5235, 0.5183], ["O", 0.469, 0.2251, 0.8222], ["Ga", 0.3132, 0.9182, 0.709], ["O", 0.798, 0.1294, 0.9535], ["O", 0.654, 0.6083, 0.4737], ["O", 0.8805, 0.3541, 0.9721], ["N", 0.057, 0.617, 0.8785], ["Ga", 0.0498, 0.583, 0.7643], ["N", 0.6149, 0.0027, 0.6182], ["Ga", 0.2818, 0.8273, 0.6262], ["Ga", 0.1033, 0.2278, 0.8356], ["N", 0.8291, 0.8753, 0.9708], ["O", 0.3872, 0.544, 0.7555], ["N", 0.8051, 0.2663, 0.8862], ["O", 0.4241, 0.7778, 0.6125], ["O", 0.4116, 0.0213, 0.9085], ["Ga", 0.1238, 0.7721, 0.5624], ["O", 0.6358, 0.6293, 0.8771], ["Ga", 0.9447, 0.9543, 0.6178], ["O", 0.2945, 0.0557, 0.7344], ["O", 0.8485, 0.0126, 0.8846], ["N", 0.3539, 0.2102, 0.4943], ["Ga", 0.3242, 0.8617, 0.9119], ["O", 0.3619, 0.3789, 0.9863], ["Ga", 0.3763, 0.156, 0.9285], ["N", 0.9028, 0.8341, 0.4761], ["O", 0.4685, 0.8292, 0.8914], ["Ga", 0.9238, 0.8501, 0.5307], ["Ga", 0.1329, 0.4697, 0.7014], ["Ga", 0.6569, 0.0692, 0.6701], ["Ga", 0.5873, 0.5771, 0.9235], ["Ga", 0.0827, 0.0823, 0.7557], ["O", 0.2496, 0.1051, 0.9572], ["O", 0.2541, 0.9994, 0.8092], ["N", 0.1398, 0.0509, 0.4696], ["N", 0.209, 0.6211, 0.533], ["Ga", 0.7492, 0.4104, 0.8858], ["O", 0.5657, 0.5572, 0.6363], ["O", 0.4247, 0.9554, 0.6729], ["Ga", 0.1706, 0.9879, 0.5738], ["Ga", 0.3501, 0.3014, 0.8498], ["O", 0.3649, 0.9062, 0.4589], ["Ga", 0.4786, 0.8305, 0.7793], ["Hf", 0.7019, 0.4595, 0.6208], ["O", 0.4329, 0.1589, 0.5834], ["Hf", 0.7194, 0.3247, 0.7351], ["O", 0.1077, 0.9263, 0.7476], ["O", 0.6124, 0.7878, 0.6614], ["N", 0.2017, 0.4727, 0.9395], ["Ga", 0.1203, 0.0804, 0.9265], ["Ga", 0.2209, 0.5743, 0.5883], ["O", 0.6141, 0.6957, 0.9602], ["O", 0.5289, 0.1607, 0.6671], ["Ga", 0.4277, 0.345, 0.4914], ["O", 0.0048, 0.2344, 0.643], ["Ga", 0.1427, 0.9777, 0.8497], ["Ga", 0.3126, 0.6595, 0.7299], ["Ga", 0.8151, 0.0705, 0.5441], ["O", 0.603, 0.7819, 0.752], ["Ga", 0.5605, 0.7464, 0.8593], ["Ga", 0.1509, 0.3327, 0.9189], ["O", 0.9616, 0.9816, 0.6712], ["Ga", 0.1125, 0.3469, 0.5686], ["O", 0.9813, 0.2742, 0.5544], ["O", 0.1959, 0.9394, 0.8982], ["O", 0.7884, 0.9176, 0.5478], ["O", 0.0923, 0.3532, 0.8678], ["Ga", 0.7083, 0.8856, 0.5927], ["Ga", 0.3172, 0.2059, 0.5476], ["Ga", 0.2522, 0.222, 0.7091], ["O", 0.2352, 0.6161, 0.8123], ["O", 0.6607, 0.5312, 0.5694], ["O", 0.9934, 0.7084, 0.5425], ["O", 0.2579, 0.3364, 0.5662], ["O", 0.6057, 0.9961, 0.9622], ["Ga", 0.1338, 0.6937, 0.6655], ["O", 0.0741, 0.2667, 0.486], ["O", 0.3554, 0.8566, 0.9666], ["Ga", 0.358, 0.4229, 0.934], ["O", 0.8069, 0.7849, 0.7033], ["Ga", 0.9605, 0.3452, 0.7662], ["Ga", 0.1491, 0.6183, 0.9258], ["O", 0.3334, 0.6278, 0.6787], ["O", 0.083, 0.5363, 0.657], ["Hf", 0.5197, 0.6498, 0.5876]]}, "definitions": "The barrier for holes is the channel's valence edge less the insulator's, and that for electrons is the insulator's conduction edge less the channel's. By our own rule, the glass's valence edge passes over one filled level for every 20 anions, which in oxides usually puts it 0.2 to 0.7 eV under the highest, and with nitrogen can put it further. Its conduction edge passes over up to as many empty levels that are spread over fewer than ten atoms.", "run_times": ["r²SCAN and HSE06 on the channel's crystal in our DFT code (8 atoms): 118 s on 16 vCPUs (AMD EPYC).", "melt, quench and vibrations of the glass with PET-MAD, 6 runs (123 atoms): 2,699 to 3,093 s each on 4 vCPUs (AMD EPYC).", "r²SCAN relaxation of the glass in our DFT code, 6 runs (123 atoms): 178 to 800 s each on 16 vCPUs (AMD EPYC, Intel Xeon).", "levels of the glass in our DFT code, once with HSE06 and twice with dielectric-dependent PBE0, 6 runs (123 atoms): 485 to 1,873 s each on 16 vCPUs (AMD EPYC, Intel Xeon).", "melt and quench of the insulator on the channel with PET-MAD, 10 runs (277 atoms): 645 to 2,672 s each on 16 vCPUs (AMD EPYC, Intel Xeon).", "r²SCAN relaxation of the stack in our DFT code, 10 runs (277 atoms): 356 to 872 s each on 16 vCPUs (Intel Xeon)."]}